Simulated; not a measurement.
{"formula": "Cu2MgSnSe4", "space_group": "I-4", "property": "Seebeck coefficient against doping and temperature", "of": {"carriers": "holes"}, "method": {"name": "Boltzmann equation at a constant relaxation time, on HSE06's bands with spin–orbit coupling, as our own script fitted them to its levels and r²SCAN's", "program": "The DFT code and BoltzTraP2 26.3.1", "known_error": "In our tests on 16 doped crystals with gaps under 1 eV in r²SCAN, it missed 66 measured coefficients by 20 μV/K in the median, and nine in ten by under 70."}, "notes": ["BoltzTraP2 interpolated the bands from 196 k-points that symmetry leaves distinct, and misses further points near the edges by about 2 meV.", "Each mass is that of one parabolic band with as many holes and the same conductivity or Seebeck coefficient. Those are of the holes alone, and count the undoped crystal's own among them.", "The values without an axis are for grains of all orientations side by side.", "While one sign of carrier conducts, the coefficient depends on how the relaxation time changes with energy, and not on its length. The second set of values has scattering in proportion to the density of states, which in doped crystals missed measurements by more, nearly always falling short, and sometimes had the wrong sign.", "Doping only moves the Fermi level in the static crystal's bands, which is crude at 10²¹ per cm³. Phonon drag and polarons are left out, and whether the crystal can be so doped or so heated isn't calculated.", "The remaining notes are on the crystal's structure and ground state.", "r²SCAN puts Cu's and Ag's filled d levels too high, so such a compound's gap is typically 0.6 to 1.1 eV too narrow, and can close."], "caution": "Some of these results are doubtful; see the notes after them.", "values": {"net_doping_per_cm3": [1e+18, 1e+19, 1e+20, 1e+21], "seebeck_coefficient_microvolt_per_K": {"300 K": [513, 318, 152, 67], "600 K": [642, 445, 259, 118], "900 K": [625, 517, 325, 155]}, "seebeck_coefficient_with_scattering_by_density_of_states_microvolt_per_K": {"300 K": [438, 244, 87, 32], "600 K": [547, 353, 171, 60], "900 K": [-254, 396, 232, 86]}, "seebeck_coefficient_by_axis_microvolt_per_K": {"a": {"300 K": [509, 315, 150, 67], "600 K": [640, 443, 258, 118], "900 K": [618, 516, 324, 154]}, "c": {"300 K": [521, 326, 158, 65], "600 K": [645, 448, 260, 117], "900 K": [639, 519, 326, 157]}}, "conductivity_over_relaxation_time_1e18_per_ohm_m_s": {"300 K": [0.036, 0.36, 3.3, 29], "600 K": [0.032, 0.32, 3.1, 29], "900 K": [0.032, 0.3, 2.9, 28]}, "conductivity_over_relaxation_time_by_axis_1e18_per_ohm_m_s": {"a": {"300 K": [0.037, 0.37, 3.3, 29], "600 K": [0.032, 0.32, 3.1, 29], "900 K": [0.032, 0.29, 2.9, 27]}, "c": {"300 K": [0.035, 0.35, 3.3, 30], "600 K": [0.032, 0.32, 3.1, 30], "900 K": [0.032, 0.3, 3.0, 28]}}, "undoped_seebeck_coefficient_microvolt_per_K": {"600 K": -534, "900 K": -336}, "undoped_seebeck_coefficient_with_scattering_by_density_of_states_microvolt_per_K": {"600 K": -764, "900 K": -500}, "undoped_seebeck_coefficient_by_axis_microvolt_per_K": {"a": {"600 K": -548, "900 K": -355}, "c": {"600 K": -503, "900 K": -291}}, "undoped_conductivity_over_relaxation_time_1e18_per_ohm_m_s": {"600 K": 0.00052, "900 K": 0.02}, "undoped_conductivity_over_relaxation_time_by_axis_1e18_per_ohm_m_s": {"a": {"600 K": 0.00054, "900 K": 0.021}, "c": {"600 K": 0.00048, "900 K": 0.018}}, "undoped_carriers_of_each_sign_per_cm3": {"600 K": 2600000000000000.0, "900 K": 1.2e+17}, "fermi_level_below_the_valence_band_top_eV": {"300 K": [-0.09, -0.03, 0.05, 0.22], "600 K": [-0.24, -0.12, 0.01, 0.2], "900 K": [-0.42, -0.25, -0.06, 0.18]}, "conductivity_mass_in_electron_masses": {"300 K": [0.77, 0.78, 0.86, 0.96], "600 K": [0.89, 0.89, 0.91, 0.97], "900 K": [0.95, 0.95, 0.96, 1.0]}, "seebeck_mass_in_electron_masses": {"300 K": [1.2, 1.2, 1.3, 2.3], "600 K": [1.6, 1.6, 1.7, 2.2], "900 K": [1.9, 1.9, 1.9, 2.1]}, "highest_power_factor_over_relaxation_time_1e10_W_per_m_K2_s": {"300 K": 13, "600 K": 40, "900 K": 67}, "doping_at_that_power_factor_per_cm3": {"300 K": 1e+21, "600 K": 1e+21, "900 K": 1e+21}, "seebeck_coefficient_at_that_power_factor_microvolt_per_K": {"300 K": 67, "600 K": 118, "900 K": 155}, "with_a_coefficient_of_at_least_100_microvolt_per_K": {"highest_power_factor_over_relaxation_time_1e10_W_per_m_K2_s": {"300 K": 9.3}, "doping_at_that_power_factor_per_cm3": {"300 K": 3e+20}, "seebeck_coefficient_at_that_power_factor_microvolt_per_K": {"300 K": 101}}, "gap_of_these_bands_eV": 0.93}, "structure": {"cell": {"a": 5.754, "c": 11.597}, "sites": [["Cu", "2a", 0, 0, 0], ["Cu", "2c", 0, 0.5, 0.25], ["Mg", "2b", 0, 0, 0.5], ["Sn", "2d", 0, 0.5, 0.75], ["Se", "8g", 0.2267, 0.25, 0.1239]], "relaxed_in": "r²SCAN", "starting_structure": "a calculated one from the Open Quantum Materials Database"}, "ground_state": {"method": "r²SCAN", "program": "dft", "energy_above_hull_meV_per_atom": 21, "magnetic_order": "none"}, "notes_on_the_results": {"notes": ["The bands are r²SCAN's, corrected by a fit to HSE06's own levels at 37 k-points. Near the edges the fit misses a point that is left out of it by about 7 meV, on average.", "The bands have a gap of 0.93 eV, against a gap of 0.24 eV in r²SCAN with spin–orbit coupling. HSE06 was made self-consistent on a thin k-mesh, which can widen a narrow gap by about 0.05 eV.", "Within 0.3 eV of their top, the valence bands have maxima at Γ (one valley, shared by 2 bands) and at Γ (one valley, 0.22 eV lower).", "The undoped crystal's own electrons and holes change the coefficient by 10 μV/K or more up to 10¹⁸ per cm³ at 900 K, and the second set's often at heavier doping and lower temperature too. Those values hang on the gap, and on giving electrons and holes the same relaxation time.", "The undoped values hang on the gap, and the coefficient above all on the assumption that electrons and holes have the same relaxation time. At 600 K they hold only for a perfect crystal, since a real one's defects can outnumber so few carriers. At 600 K the coefficient can be tens of μV/K off, since the sums count no state over 18 kT from the Fermi level. At 300 K the gap is too wide for the sums to give them.", "The highest power factor is sought among the dopings of 10¹⁷ to 10²¹ per cm³ that give the coefficient the carriers' own sign, and leave the Fermi level within 0.5 eV of the gap. At 300, 600 and 900 K it is still rising at one of those limits. At 300 K its coefficient is under 100 μV/K in size, so the carriers' own conduction of heat would leave a poor thermoelectric."]}, "run_times": {"this_property": ["r²SCAN+SOC single point with band energies, 6 runs (8 atoms, 5×5×5 k-mesh): from 13 s (bands at 5 k-points) to 39 s (bands at 62 k-points) on 16 vCPUs (AMD EPYC), summing to 2.5 min.", "Gaussian-process model of a hybrid's correction to the bands, 3 runs: 1 to 2 s each on 4 vCPUs (AMD EPYC), summing to 5 s.", "HSE06+SOC single point with band energies, 2 runs (8 atoms, 16 k-points, light settings): 2.9 min (bands at 18 k-points) and 3.4 min (bands at 14 k-points) on 16 vCPUs (AMD EPYC).", "BoltzTraP2, band interpolation and Boltzmann transport (8 atoms, 10 bands, 196 irreducible k-points): 10 s on 4 vCPUs (AMD EPYC).", "BoltzTraP2, band interpolation and search for valleys (8 atoms, 10 bands, 196 irreducible k-points): 10 s on 4 vCPUs (AMD EPYC).", "Together these used 2.4 vCPU-hours."]}}